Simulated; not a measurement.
{"formula": "K3PtO2", "space_group": "Pnnm", "property": "refractive index and optical absorption", "method": {"name": "r²SCAN by independent particles, moved to HSE06's gap, without excitons, local fields, phonons or spin–orbit coupling", "program": "dft", "known_error": "We have no test on magnets, and in our tests on 54 other crystals with direct gaps over 1.2 eV, it missed the refractive index measured below the gap by 3% on average."}, "notes": ["Spin–orbit coupling, which is left out, may change the gap and this spectrum.", "The onsets share the error of HSE06's gap. In our one test on a magnet of a 4d or 5d metal HSE06's gap was about 2 eV wider than the measured one, and in 44 magnetic insulators of 3d metals it missed by 0.7 eV on average.", "The remaining notes are on the crystal's structure and ground state.", "The magnetic orders were compared without spin–orbit coupling, which is strong on Pt, and can change which is lowest.", "r²SCAN can choose the wrong magnetic order, or give one to a crystal that really has none."], "caution": "Some of these results are doubtful; see the notes after them.", "values": {"refractive_index_at_long_wavelengths": 1.89, "electronic_permittivity": 3.57, "refractive_index_at_589_nm": 1.99, "refractive_index_at_589_nm_by_polarisation": {"along a": 2.05, "along b": 1.98, "along c": 1.95}, "birefringence_at_long_wavelengths": 0.067, "birefringence_at_589_nm": 0.104, "abbe_number": null, "onset_of_direct_absorption_at_1_per_μm_eV": 2.04, "onset_above_band_gap_eV": 0.28, "onset_of_direct_absorption_at_10_per_μm_eV": 4.15, "direct_absorption_at_589_nm_per_μm": 2.3, "efficiency_of_an_ideal_solar_cell_0.5_μm_thick_by_direct_absorption_percent": 6.0}, "structure": {"cell": {"a": 5.761, "b": 10.623, "c": 4.342}, "sites": [["K", "2a", 0, 0, 0], ["K", "4g", 0.3977, 0.2295, 0], ["Pt", "2c", 0, 0.5, 0], ["O", "4g", 0.2588, 0.6169, 0]], "relaxed_in": "r²SCAN", "starting_structure": "a calculated one from the Open Quantum Materials Database"}, "ground_state": {"method": "r²SCAN", "program": "dft", "energy_above_hull_meV_per_atom": 16, "magnetic_order": "antiferromagnetic", "kind_of_order_is_decided_in_this_method": false}, "notes_on_the_results": {"notes": ["Every transition is moved up by 1.37 eV, which makes the least direct gap 1.76 eV, as in HSE06. That is also its band gap.", "The transition across r²SCAN's least direct gap is forbidden or nearly so: its Kane energy 2|p|²/m is under 0.01 eV. The first transition at that point whose mean Kane energy is 1 eV or more lies 2.44 eV higher.", "Some polarisation reaches 1 per μm at 2.02 eV, but from 2.18 to 2.75 eV none does, and only at 3.47 eV do they all. By axis, it is first reached at 2.02 eV along a, 3.47 eV along b and 2.05 eV along c. In between, the strongest absorption falls back to 0.00 per μm, at 2.32 eV.", "Up to 9 eV, the mean ε₂, smoothed by 0.1 eV, has peaks of 0.20 at 2.1 eV, 4.8 at 4.3 eV and 4.6 at 6.0 eV.", "Light of 589 nm lies above the direct gap, so the index there is the real part of a complex one, which we haven't tested and which can change fast with the wavelength. The mean index rises by 0.0485 from 656 to 486 nm, for an Abbe number of 20.3, which doesn't count, since the crystal absorbs at or near those wavelengths.", "Sunlight (AM1.5G) offers 20.7 mA/cm² above the band gap of 1.76 eV, of which a film 500 nm thick on a mirror, with no reflection at its front, absorbs 4.6. With only the radiative loss of a perfect absorber with that gap, a film's efficiency would be 6.0%. That is as uncertain as the absorption near the edge.", "The shift exceeds the gap that it corrects, so the strength of the absorption near the edge is uncertain. Where that absorption is strong, the index is uncertain too, even at long wavelengths. In a magnet one shift for all transitions is crude, and those within an ion's own shell, which colour many such crystals, are missing. If p, d or f levels of Pt form a band edge, spin–orbit coupling mixes them, which can brighten a weak or forbidden transition, though not one that parity forbids, and can shrink the spread between polarisations.", "A weaker band lies below the main absorption, and the onset at 1 per μm may be either's.", "HSE06 can hold up moments and open a false gap in a compound of a 4d or 5d metal that is really a metal, as many ruthenates and molybdates are.", "The remaining notes are on the crystal's structure and ground state.", "The crystal lies 16 meV per atom above another structure of this formula, one built by analogy in space group P4_12_12.", "The magnetic order is undecided, since the lowest states are too close to rank with confidence.", "The gap depends on the order: in r²SCAN and on the same k-points, another state, with a net moment of 1.0 μB per formula unit, has a gap that is 0.12 eV narrower.", "Without a U, the gap in r²SCAN of a compound with moments on an open d shell can be several times too narrow."]}, "run_times": {"this_property": ["HSE06 single point with band energies (24 atoms, 18 k-points, bands at 6 k-points, spin-polarised): 48 s on 16 vCPUs (AMD EPYC).", "r²SCAN single point with independent-particle optics (24 atoms, 90 k-points, 45-point k-mesh for the optics, 234 bands, k·p interpolation between the k-points, spin-polarised): 1.8 min on 16 vCPUs (Intel Xeon).", "r²SCAN single point with independent-particle optics (24 atoms, 90 k-points, 1 k-point for the optics, 50 empty bands, spin-polarised): 27 s on 16 vCPUs (AMD EPYC).", "Together these used 49 vCPU-minutes."]}}